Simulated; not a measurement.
{"formula": "ScTi2Pd3", "space_group": "Cmmm", "property": "magnetocrystalline anisotropy and orbital moments", "method": {"name": "r²SCAN with spin–orbit coupling, in the projected form, by second variation, summed by tetrahedra", "program": "dft", "known_error": "On 20 ferromagnetic metals in our tests, given their measured structures and orders, it had the measured easy direction for 16 and the anisotropy constant within a factor of two for 10, but another order can reverse its sign. r²SCAN has no unique form for spins that can tilt. On 60 random magnets with small cells, in the DFT code but with smearing, older PAW data and coarser k-meshes, the spin–orbit part in its multicollinear form, which we trust less, differed from the projected form's by a median of 21%, and had the other sign for 6. In the projected form, second variation came within 10% of self-consistent runs for 56 of the 58 of those that had both."}, "notes": ["The anisotropy is for 0 K, and includes the dipolar energy. We haven't tested the orbital moments against measurements.", "The remaining notes are on the crystal's structure and ground state.", "r²SCAN can give a metal moments that are too large, or that the real one lacks, and can choose the wrong order."], "structure": {"cell": {"a": 4.38, "b": 13.194, "c": 6.86}, "sites": [["Sc", "4i", 0, 0.3406, 0], ["Ti", "2a", 0, 0, 0], ["Ti", "2d", 0, 0, 0.5], ["Ti", "4j", 0, 0.3257, 0.5], ["Pd", "4l", 0, 0.5, 0.2845], ["Pd", "8n", 0, 0.1592, 0.2609]], "relaxed_in": "r²SCAN", "starting_structure": "a calculated one from the Alexandria database"}, "values": {"anisotropy_constant_MJ_per_m3": 0.022, "anisotropy_energy_meV_per_magnetic_atom": 0.009, "easy_axis": "b", "hard_axis": "c", "direction_is_clear_of_the_k_point_error": false, "orbital_moments_μB": {"spins along b": {"Sc": 0.005, "Ti1": -0.009, "Ti2": 0.009, "Ti3": 0.011, "Pd2": 0.001}, "spins along a": {"Sc": 0.002, "Ti1": 0.001, "Ti2": 0.004, "Ti3": 0.006, "Pd2": 0.003}}}, "ground_state": {"method": "r²SCAN", "program": "dft", "energy_above_hull_meV_per_atom": 71, "magnetic_order": "ferrimagnetic"}, "notes_on_the_results": {"notes": ["In the calculated order, spins are parallel out to 4.60 Å, and opposed in all of the Ti1–Ti3 pairs at 4.67 Å and in all at 5.50 Å. An element's sites are numbered as they come in the structure. The real crystal's pattern can be another.", "Spin–orbit coupling is added to the collinear state by second variation. In r²SCAN the spin moments within atomic spheres are Sc −0.08, Ti1 −0.94, Ti2 0.07, Ti3 0.68 μB.", "The easiest direction comes out as b. Spins along a cost 0.0090 meV per magnetic atom more, and along c, the hardest, 0.0424. The barrier between the first two is K = 0.0217 MJ/m³, to within about 0.0220 from the k-points and how they are summed. K is too near its error, so which direction is easier isn't settled.", "In meV per magnetic atom, the energy along a less that along b is made of −0.0068 from spin–orbit coupling in second variation with smearing, +0.0181 from removing the smearing and −0.0023 from the dipolar fields between the atoms (without a sample's shape). Half the change in each element's spin–orbit energy is Sc +0.0001, Ti +0.0083, Pd −0.0151. That splits what two elements cause together equally between them, and would add up to the first part if second order were exact. The shares leave out what removing the smearing adds, so they are at best a rough guide to which element causes the anisotropy.", "Orbital moments are means over a site's atoms, projected on orthogonalised (Löwdin) atomic orbitals, in second variation, and positive where parallel to the atom's spin.", "The dipolar part is summed over the spin density of the run without spin–orbit coupling. It leaves out each atom's field on itself, taking an atom to be all the points that lie nearest to it. With touching spheres as the atoms, it would be −0.0025 meV per magnetic atom, in place of −0.0023.", "In its projected form, r²SCAN sees the spin density only along the direction that is being tested, so a tilt of the spins away from that direction has no exchange field.", "The finest k-mesh has 2,400 points. The directions' energies are summed on it by tetrahedra, which have no smearing but converge more slowly with the k-mesh. The density, the spin and orbital moments and the elements' shares have a Gaussian smearing of 0.1 eV. The PAW data and the cutoff, of 429 eV, are the defaults of the DFT code."]}, "run_times": {"this_property": ["r²SCAN single point (12 atoms, 300 k-points, spin-polarised): 26 s on 8 vCPUs (Intel Xeon).", "NumPy and SciPy, dipolar sum over the spin density: 5 s on 8 vCPUs (Intel Xeon).", "r²SCAN single point with force-theorem magnetic anisotropy, continued from the converged state (12 atoms, 300 k-points, 2,400-point k-mesh for the non-self-consistent bands, spin-polarised): 4.1 min on 8 vCPUs (Intel Xeon).", "Together these used 37 vCPU-minutes."]}}